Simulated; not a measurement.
{"formula": "In2(N2H6)F8·2H2O", "space_group": "P-1", "property": "phonon spectrum", "method": {"name": "harmonic phonons by finite displacements in r²SCAN+rVV10", "program": "The DFT code for the forces and phonopy 4.13 for the interpolation, with our own scripts for the force constants and sums", "known_error": "In our tests of r²SCAN on insulators without moments, the highest optical frequency at Γ, without any longitudinal shift, was typically 1.3% from the measured one (91 crystals) and the entropy at 298 K 1.2% (62), with nine in ten within about 6 and 4%, but one soft polar mode was 30% too low."}, "notes": ["The force constants are from frozen waves at 8 distinct wavevectors, on a superlattice that is at least 11 Å across.", "The LO–TO splitting is from Born charges and ε∞ found by perturbation theory with r²SCAN.", "The optical frequencies at Γ are without the shift of the longitudinal modes.", "The sums over the modes are given whether or not the crystal survives to each temperature, and leave out anharmonicity and thermal expansion.", "An instability between the calculated wavevectors could be missed, as could a weak one to a uniform strain.", "The Debye temperature is that of a Debye spectrum with the same mean frequency, and can lie far from the usual one, which rests on the sound waves.", "The dispersion's lines are in the reciprocal axes of the conventional cell, and run from Γ up to the wave that doubles the primitive cell. A point with * is interpolated, which is least sure for the lowest branches, and can make a real mode imaginary. At ζ = 0 the longitudinal modes have their shift for that direction.", "Wavevectors q are in the reciprocal axes of the conventional cell.", "The remaining notes are on the crystal's structure and ground state.", "The gap in r²SCAN+rVV10 is typically 20 to 30% too narrow, by our tests."], "caution": "Some of these results are doubtful; see the notes after them.", "structure": {"cell": {"a": 5.725, "b": 6.148, "c": 6.743, "alpha": 70.21, "beta": 89.8, "gamma": 81.11}, "sites": [["N", "2i", 0.0632, 0.0345, 0.0732], ["H", "2i", 0.0516, 0.9427, 0.8098], ["H", "2i", 0.0989, 0.3858, 0.2901], ["H", "2i", 0.119, 0.1916, 0.9877], ["H", "2i", 0.2055, 0.9044, 0.1429], ["H", "2i", 0.2301, 0.1325, 0.4439], ["In", "2i", 0.4379, 0.5861, 0.7226], ["O", "2i", 0.2432, 0.2668, 0.3117], ["F", "2i", 0.1391, 0.4264, 0.7783], ["F", "2i", 0.2166, 0.9173, 0.6334], ["F", "2i", 0.3744, 0.6794, 0.0072], ["F", "2i", 0.3869, 0.6918, 0.3829]], "relaxed_in": "r²SCAN+rVV10", "starting_structure": "a measured one from the Crystallography Open Database"}, "values": {"has_imaginary_modes": false, "highest_frequency_cm-1": 3333, "optical_frequencies_at_gamma_cm-1": [85, 85, 96, 106, 106, 117, 123, 131, 152, 153, 155, 171, 184, 191, 206, 216, 240, 242, 257, 270, 281, 293, 299, 307, 310, 331, 337, 357, 362, 391, 400, 406, 414, 444, 452, 474, 487, 497, 504, 553, 714, 742, 882, 885, 962, 971, 1063, 1096, 1163, 1346, 1428, 1557, 1582, 1597, 1628, 1639, 1647, 1663, 1698, 2770, 2823, 3060, 3065, 3097, 3100, 3239, 3255, 3258, 3265], "highest_longitudinal_frequency_at_gamma_cm-1": 3333, "frequencies_at_zone_boundary_cm-1": {"q = (1/2, 1/2, 0)": [37, 52, 73, 77, 77, 90, 103, 106, 114, 128, 140, 150, 157, 167, 168, 192, 196, 217, 219, 234, 240, 256, 282, 287, 291, 296, 317, 319, 341, 352, 360, 363, 385, 396, 405, 418, 445, 455, 484, 485, 501, 515, 552, 713, 741, 886, 896, 963, 968, 1064, 1097, 1165, 1346, 1428, 1556, 1592, 1599, 1629, 1642, 1649, 1659, 1691, 2780, 2825, 3064, 3081, 3094, 3112, 3239, 3244, 3268, 3302], "q = (0, 1/2, 0)": [40, 58, 75, 83, 85, 93, 94, 105, 122, 123, 127, 140, 148, 170, 171, 181, 200, 204, 219, 238, 239, 242, 272, 285, 289, 295, 302, 323, 341, 344, 378, 386, 401, 407, 410, 425, 439, 470, 472, 486, 494, 514, 558, 722, 737, 884, 899, 958, 974, 1063, 1101, 1166, 1344, 1428, 1556, 1589, 1597, 1637, 1638, 1642, 1659, 1698, 2770, 2832, 3068, 3070, 3112, 3131, 3247, 3249, 3276, 3287], "q = (0, 1/2, 1/2)": [41, 56, 71, 73, 92, 95, 103, 112, 130, 133, 141, 144, 163, 166, 171, 176, 189, 207, 212, 235, 237, 259, 267, 279, 283, 301, 307, 313, 319, 345, 350, 387, 399, 419, 428, 432, 439, 472, 478, 487, 493, 496, 558, 720, 737, 885, 907, 958, 972, 1063, 1102, 1164, 1348, 1428, 1554, 1585, 1596, 1630, 1634, 1650, 1667, 1699, 2787, 2834, 3063, 3081, 3081, 3120, 3242, 3251, 3266, 3269], "q = (1/2, 0, 0)": [43, 57, 58, 76, 86, 95, 108, 115, 125, 133, 140, 145, 156, 173, 173, 186, 193, 212, 223, 242, 245, 247, 272, 286, 289, 293, 300, 318, 344, 346, 355, 377, 388, 403, 410, 413, 444, 471, 473, 489, 496, 517, 555, 725, 737, 885, 886, 965, 970, 1063, 1102, 1164, 1345, 1428, 1558, 1582, 1600, 1633, 1634, 1655, 1657, 1693, 2790, 2820, 3053, 3083, 3083, 3098, 3245, 3256, 3262, 3317], "q = (0, 0, 1/2)": [51, 57, 69, 79, 88, 88, 107, 107, 120, 137, 139, 153, 153, 156, 174, 182, 191, 197, 200, 230, 248, 259, 278, 281, 290, 302, 306, 313, 328, 354, 370, 395, 405, 406, 420, 426, 448, 468, 470, 488, 504, 510, 554, 732, 735, 885, 890, 962, 970, 1063, 1097, 1172, 1345, 1427, 1561, 1582, 1598, 1636, 1637, 1645, 1662, 1698, 2794, 2848, 3062, 3092, 3098, 3119, 3246, 3256, 3261, 3265], "q = (1/2, 0, 1/2)": [53, 62, 73, 79, 88, 104, 106, 107, 122, 132, 151, 158, 162, 163, 174, 182, 195, 213, 214, 237, 242, 264, 274, 282, 288, 295, 300, 318, 329, 347, 348, 366, 382, 416, 423, 424, 438, 471, 478, 490, 499, 518, 553, 721, 739, 885, 886, 965, 970, 1063, 1102, 1168, 1351, 1428, 1556, 1586, 1600, 1637, 1641, 1641, 1659, 1692, 2775, 2850, 3066, 3076, 3091, 3099, 3242, 3253, 3274, 3288], "q = (1/2, 1/2, 1/2)": [58, 74, 77, 79, 87, 94, 100, 102, 118, 123, 141, 150, 161, 169, 174, 195, 198, 203, 225, 228, 250, 263, 275, 278, 288, 300, 310, 311, 317, 325, 345, 383, 391, 408, 426, 427, 445, 470, 471, 484, 494, 507, 555, 728, 730, 890, 894, 964, 967, 1063, 1098, 1166, 1348, 1428, 1553, 1593, 1600, 1634, 1638, 1648, 1659, 1694, 2773, 2837, 3061, 3069, 3092, 3110, 3245, 3250, 3268, 3281]}, "dispersion_cm-1": {"(ζ, 0, 0)": {"ζ = 0": [0, 0, 0, 85, 85, 95, 106, 107, 117, 126, 131, 152, 153, 157, 174, 184, 203, 213, 216, 242, 245, 257, 271, 281, 293, 307, 310, 318, 335, 337, 357, 377, 393, 400, 414, 444, 444, 452, 474, 494, 504, 507, 553, 721, 742, 885, 888, 963, 971, 1063, 1097, 1163, 1346, 1428, 1558, 1582, 1597, 1628, 1639, 1651, 1663, 1698, 2790, 2823, 3060, 3065, 3097, 3101, 3251, 3255, 3258, 3319], "ζ = 1/4*": [31, 37, 68, 75, 83, 91, 97, 116, 122, 132, 136, 137, 153, 167, 178, 186, 199, 213, 219, 241, 248, 252, 270, 282, 289, 300, 305, 318, 342, 343, 354, 379, 390, 402, 411, 425, 446, 462, 479, 491, 495, 514, 554, 723, 740, 885, 887, 964, 970, 1063, 1100, 1163, 1345, 1428, 1558, 1582, 1599, 1630, 1637, 1653, 1660, 1696, 2790, 2822, 3056, 3071, 3095, 3098, 3247, 3255, 3260, 3318], "ζ = 1/2": [43, 57, 58, 76, 86, 95, 108, 115, 125, 133, 140, 145, 156, 173, 173, 186, 193, 212, 223, 242, 245, 247, 272, 286, 289, 293, 300, 318, 344, 346, 355, 377, 388, 403, 410, 413, 444, 471, 473, 489, 496, 517, 555, 725, 737, 885, 886, 965, 970, 1063, 1102, 1164, 1345, 1428, 1558, 1582, 1600, 1633, 1634, 1655, 1657, 1693, 2790, 2820, 3053, 3083, 3083, 3098, 3245, 3256, 3262, 3317]}, "(0, ζ, 0)": {"ζ = 0": [0, 0, 0, 85, 85, 95, 106, 107, 117, 125, 131, 152, 153, 155, 172, 184, 196, 206, 216, 242, 243, 258, 278, 281, 293, 301, 310, 316, 336, 337, 357, 384, 400, 400, 414, 444, 452, 472, 474, 487, 498, 504, 553, 722, 742, 885, 895, 963, 971, 1063, 1099, 1169, 1346, 1428, 1557, 1582, 1598, 1629, 1639, 1648, 1663, 1698, 2770, 2823, 3065, 3096, 3097, 3136, 3255, 3258, 3263, 3291], "ζ = 1/4*": [27, 38, 69, 82, 84, 89, 101, 112, 114, 123, 129, 146, 150, 163, 169, 187, 194, 201, 220, 233, 241, 253, 279, 283, 292, 301, 309, 315, 338, 348, 353, 393, 399, 404, 414, 431, 448, 469, 475, 490, 491, 510, 556, 722, 739, 884, 897, 960, 973, 1063, 1100, 1167, 1345, 1428, 1556, 1585, 1598, 1632, 1639, 1645, 1661, 1698, 2770, 2827, 3066, 3079, 3108, 3134, 3250, 3253, 3270, 3290], "ζ = 1/2": [40, 58, 75, 83, 85, 93, 94, 105, 122, 123, 127, 140, 148, 170, 171, 181, 200, 204, 219, 238, 239, 242, 272, 285, 289, 295, 302, 323, 341, 344, 378, 386, 401, 407, 410, 425, 439, 470, 472, 486, 494, 514, 558, 722, 737, 884, 899, 958, 974, 1063, 1101, 1166, 1344, 1428, 1556, 1589, 1597, 1637, 1638, 1642, 1659, 1698, 2770, 2832, 3068, 3070, 3112, 3131, 3247, 3249, 3276, 3287]}, "(0, 0, ζ)": {"ζ = 0": [0, 0, 0, 85, 88, 95, 106, 107, 117, 123, 131, 152, 153, 155, 178, 184, 192, 210, 216, 242, 245, 257, 276, 281, 293, 302, 310, 330, 337, 357, 361, 368, 400, 405, 414, 444, 452, 460, 474, 492, 504, 505, 553, 726, 742, 885, 889, 963, 971, 1063, 1096, 1170, 1346, 1428, 1564, 1582, 1599, 1629, 1639, 1647, 1663, 1698, 2820, 2823, 3065, 3089, 3097, 3117, 3251, 3255, 3258, 3266], "ζ = 1/4*": [30, 38, 69, 79, 87, 91, 99, 112, 116, 127, 133, 149, 155, 157, 169, 188, 196, 200, 210, 233, 252, 259, 272, 284, 287, 304, 313, 320, 331, 349, 368, 389, 394, 409, 415, 439, 449, 463, 473, 493, 498, 512, 553, 728, 740, 885, 890, 963, 970, 1063, 1097, 1171, 1345, 1428, 1563, 1582, 1599, 1630, 1640, 1646, 1662, 1698, 2802, 2840, 3063, 3091, 3098, 3118, 3248, 3255, 3260, 3266], "ζ = 1/2": [51, 57, 69, 79, 88, 88, 107, 107, 120, 137, 139, 153, 153, 156, 174, 182, 191, 197, 200, 230, 248, 259, 278, 281, 290, 302, 306, 313, 328, 354, 370, 395, 405, 406, 420, 426, 448, 468, 470, 488, 504, 510, 554, 732, 735, 885, 890, 962, 970, 1063, 1097, 1172, 1345, 1427, 1561, 1582, 1598, 1636, 1637, 1645, 1662, 1698, 2794, 2848, 3062, 3092, 3098, 3119, 3246, 3256, 3261, 3265]}}, "density_of_states": {"bin_width_cm-1": 200, "percent_of_modes": [23, 22, 14, 3, 6, 4, 1, 5, 7, 0, 0, 0, 0, 1, 1, 6, 6]}, "mean_frequency_cm-1": 927, "mean_frequency_by_element_cm-1": {"N": 743, "H": 1733, "In": 177, "O": 458, "F": 271}, "debye_temperature_of_the_mean_frequency_K": 1779, "widest_gap_cm-1": 1070, "branch_groups": [{"branches": 42, "range_cm-1": [0, 518], "kinetic_energy_percent": {"F": 57, "In": 14, "O": 13}}, {"branches": 1, "range_cm-1": [552, 558], "kinetic_energy_percent": {"H": 88}}, {"branches": 2, "range_cm-1": [713, 742], "kinetic_energy_percent": {"H": 95}}, {"branches": 2, "range_cm-1": [881, 921], "kinetic_energy_percent": {"H": 93}}, {"branches": 2, "range_cm-1": [958, 974], "kinetic_energy_percent": {"H": 97}}, {"branches": 1, "range_cm-1": [1063, 1064], "kinetic_energy_percent": {"N": 91}}, {"branches": 1, "range_cm-1": [1096, 1103], "kinetic_energy_percent": {"H": 96}}, {"branches": 1, "range_cm-1": [1163, 1172], "kinetic_energy_percent": {"H": 95}}, {"branches": 1, "range_cm-1": [1344, 1351], "kinetic_energy_percent": {"H": 74, "N": 26}}, {"branches": 1, "range_cm-1": [1427, 1428], "kinetic_energy_percent": {"H": 74, "N": 26}}, {"branches": 1, "range_cm-1": [1553, 1566], "kinetic_energy_percent": {"H": 86, "N": 14}}, {"branches": 2, "range_cm-1": [1582, 1601], "kinetic_energy_percent": {"H": 95}}, {"branches": 4, "range_cm-1": [1628, 1667], "kinetic_energy_percent": {"H": 96}}, {"branches": 1, "range_cm-1": [1691, 1699], "kinetic_energy_percent": {"H": 100}}, {"branches": 2, "range_cm-1": [2769, 2858], "kinetic_energy_percent": {"H": 91}}, {"branches": 4, "range_cm-1": [3053, 3156], "kinetic_energy_percent": {"H": 93}}, {"branches": 4, "range_cm-1": [3237, 3333], "kinetic_energy_percent": {"H": 94}}], "zero_point_energy_meV_per_atom": 172.5, "vibrational_free_energy_meV_per_atom": {"50 K": 172, "100 K": 171, "200 K": 163, "298 K": 150, "600 K": 84, "1000 K": -47}, "vibrational_entropy_J_per_K_mol_atoms": {"50 K": 1.4, "100 K": 4.4, "200 K": 10.4, "298 K": 15.3, "600 K": 26.2, "1000 K": 36.0}, "isochoric_heat_capacity_J_per_K_mol_atoms": {"50 K": 2.7, "100 K": 6.3, "200 K": 11.0, "298 K": 13.5, "600 K": 17.6, "1000 K": 20.5}, "isochoric_specific_heat_at_298_K_J_per_g_K": 0.719, "mean_on_site_force_constant_N_per_m": {"N": 989, "H": 238, "In": 323, "O": 552, "F": 107}, "rms_displacement_along_one_axis_at_298_K_Å": {"N": 0.119, "H": 0.172, "In": 0.093, "O": 0.126, "F": 0.142}, "rms_displacement_along_one_axis_at_0_K_Å": {"N": 0.066, "H": 0.131, "In": 0.037, "O": 0.068, "F": 0.07}, "rms_displacement_by_axis_at_298_K_Å": {"N": {"a": 0.124, "b": 0.114, "c": 0.12}, "H": {"a": 0.167, "b": 0.169, "c": 0.184}, "In": {"a": 0.096, "b": 0.102, "c": 0.085}, "O": {"a": 0.11, "b": 0.135, "c": 0.141}, "F": {"a": 0.162, "b": 0.147, "c": 0.13}}}, "ground_state": {"method": "r²SCAN+rVV10", "program": "dft", "energy_above_hull_meV_per_atom": 38, "magnetic_order": "none"}, "notes_on_the_results": {"notes": ["The zone's boundary is listed only where a wave doubles the cell. The softest mode there has 57% of its kinetic energy on In and 41% on F, and moves the atoms mostly along c. F moves furthest.", "The displacements are rough, since they rest on long waves that slide layers, chains or molecules past one another."]}, "run_times": {"this_property": ["r²SCAN+rVV10 single point, 334 runs: from 6 s (24 atoms, 4×4×4 k-mesh) to 19 s (48 atoms, 32 k-points) on 16 vCPUs (AMD EPYC), summing to 67 min.", "r²SCAN DFPT permittivity and Born charges with their ground state (24 atoms, 48 k-points, further k-points of its own for the field's response): 15 s on 16 vCPUs (AMD EPYC).", "phonopy, phonon spectrum and thermal properties from given force constants (24 atoms): 12 s on 4 vCPUs (AMD EPYC).", "phonopy, phonon density of states from given force constants (24 atoms): 7 s on 4 vCPUs (AMD EPYC).", "phonopy, phonon dispersion from given force constants (24 atoms): 2 s on 4 vCPUs (AMD EPYC).", "Together these used 18 vCPU-hours."]}}